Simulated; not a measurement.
{"property": "hyperfine couplings of a paramagnetic defect, as ESR and ENDOR would see them", "host": "polar orthorhombic HfO₂", "formula": "HfO2", "defect": "Sc on a site of Hf next to an interstitial H", "symbol": "Sc_Hf–H_i", "charge": -1, "spin_S": "1/2", "method": "Every coupling is calculated by DFT, and not measured, in the plane-wave PAW program VASP 6.6.1 (a patched build), with the tensors as in Szász, Hornos, Marsman and Gali (Phys. Rev. B 88, 075202). Each is under its method's name: the screened hybrid HSE06; DD-PBE0, an unscreened hybrid with a share of 1/ε∞ = 0.212 of exact exchange (with ε∞ from r²SCAN in our DFT code); the meta-GGA r²SCAN; or the GGA PBEsol. With less exact exchange a trapped carrier tends to spread further. The cell has 144 sites, on r²SCAN's lattice from our DFT code, with the Γ point alone, a cutoff of 400 eV and the PAW files H, Hf_sv, O and Sc_sv. The starting structure and the spin came from an earlier search over sites, shapes and spins, in r²SCAN and HSE06 in our DFT code. HSE06 relaxed it at that spin, aiming at forces under 0.05 eV/Å. Each method was then made self-consistent at that one structure and spin, from HSE06's orbitals. The contact term includes VASP's perturbative term for the core's polarisation at O and Sc, which VASP finds with a GGA's potential in every method. It leaves out the frozen core's polarisation at Hf. No quadrupole coupling is given for Hf, as the field gradient there depends too much on the PAW file or on spin–orbit coupling. The calculation is scalar-relativistic, with no spin–orbit coupling, and so has no g shift and no orbital term. It has no vibrations either. Nuclear spins, moments and abundances are from EasySpin's table, after Stone (IAEA INDC(NDS)-0658 and 0650).", "lab_check": "Couplings of a host's own d metal, or of a guest like it, with spin in its d shell are hardly checked, and may be as poor as those of other transition metals. For transition-metal guests' own nuclei, the method missed its check against 28 measured couplings: HSE06's median error in a coupling's size was 39%, with 8 within 30%. DD-PBE0's was 39%, r²SCAN's 51% and PBEsol's 48%. Even the 16 d³ and d⁵ ions of V to Fe, which have little orbital moment, were all too small in size in HSE06, by 30 to 57%. The 5 d⁷ and d⁸ ions of Co, Ni and Cu, whose orbital term is left out, were all too large, by 15 to 216%. For nuclei other than transition-metal guests' own, the method passed its check against 73 measured couplings of 45 centres: HSE06's median error in a coupling's size was 7%, with 65 within 30%. DD-PBE0's was 7%, r²SCAN's 10% and PBEsol's 19%. HSE06's median error in 16 measured quadrupole couplings' sizes was 8%, and 58 of 71 centres had the point group of their source's model. Signs weren't checked, and many of the measured values were read from abstracts or from others' tables. Another 8 measured centres have no finished calculation.", "known_error": "In tests in HSE06 on a few centres, the largest coupling of the atom with the most spin changed by up to 7% in a cell twice as large (5 centres, in SiC, AlN, Si₃N₄ and HfO₂), by up to 3% with a higher cutoff and finer grids (9 centres), and by under 1% when relaxed further (10). In the first two of those tests, weaker couplings changed by up to 11% and 6%. All of those were at the Γ point. For five more centres in smaller cells of InGaZnO₄, In₂O₃ and ZnO, three of them at a mean-value point, the higher cutoff and finer grids changed none by over 4%. In narrower gaps the spin reaches further, and the errors are larger: for Se⁺ in Si, in PBEsol, 512 sites on a mesh changed the nearest Si's coupling by about 20%, and a weaker one by over a factor of two. Each PAW file was tested on a few small radicals or free ions, against all-electron X2C in PySCF in the same functional, with the coupling's operator by our own code. Each isotope below has VASP's error in a for the worst test with s-like spin, and for the worst with pure p or d spin, whose a comes from polarisation alone, where there was such a test. Those errors are percentages of the all-electron HSE06 value, and a positive one lies on the side away from zero. With p or d spin, much of r²SCAN's and PBEsol's difference from HSE06 in a is this error in the core's treatment, so b and the atoms' spins compare the functionals more fairly. The field gradients weren't tested in that way. Quadrupole couplings of B, Zn, Ga, Ge and In may be somewhat off. Searching 61 defects again, with three times the random moves, found a lower state at 7 of their 183 stable charges (4%).", "definitions": "Couplings are for H = S·A·I, with the state's whole spin S, and include the sign of the isotope's magnetic moment. The isotropic part a is the contact term. The axial part b is half of the dipolar principal value of largest size, so an axial tensor has a + 2b along its axis and a − b across it. At g = 2, 28.0 MHz splits a line by 1 mT. Vzz is the electric field gradient's principal value of largest size, and η is |Vxx − Vyy|/|Vzz|. In the methods other than HSE06, b and Vzz are from the principal values whose axes lie nearest to HSE06's. An atom's spin is the net spin, in electrons, of all the space that is nearer to it than to any other atom, so a vacancy's is shared among its neighbours. The parts by angular momentum are those within its PAW sphere, which misses much of a diffuse orbital and can take in some of a neighbour's. Places are in Å from the defect's middle. They and the axes are in the Cartesian frame of the primitive cell below. A small v is a vacancy.", "notes": ["In the search this charge was never the lowest, at any Fermi level in the gap, so it would be seen only out of equilibrium, as after light or irradiation.", "Spin lies in the d shell of Hf. Except in high-spin d⁵ and octahedral d³, the missing orbital term can change its couplings by up to a factor of three, or even their sign.", "In the search for starts this host's cell held electrons even around isovalent Zr, so a weakly held electron may be partly the host's own."], "structure_in_HSE06": {"in_words": "One H lies between the sites, with 1 O at 1.03 Å. One Sc lies on a 7-fold site of Hf, with 7 O at 2.11 to 2.31 Å and 1 H at 2.39 Å. Those two atoms are 2.39 Å apart.", "atoms_as_element_x_y_z_spin": ["H -0.23 1.17 -0.07 0.26", "Sc 0.23 -1.17 0.07 0.00", "O -0.67 0.58 -0.78 0.09", "O -1.25 -2.04 1.31 0.00", "O 1.27 -2.46 -1.26 0.00", "O 1.41 -2.45 1.31 0.00", "O 0.72 -0.04 1.87 0.02", "O 1.94 -0.05 -0.70 0.00", "O -1.43 -2.06 -1.27 0.00", "Hf -2.48 1.69 0.09 0.10", "O 1.19 2.60 -1.26 0.01", "O -1.41 2.97 -1.25 0.01", "Hf -0.17 1.68 -2.59 0.01", "Hf -0.20 1.68 2.48 0.19", "O 1.43 2.68 1.29 0.03", "O -1.96 0.69 1.85 0.02", "O -1.33 3.19 1.34 0.07", "Hf 0.15 3.95 0.04 0.06"]}, "spin_on_all_atoms_by_element": {"HSE06": {"H": 0.26, "Hf": 0.42, "O": 0.32, "Sc": 0.0}, "DD-PBE0": {"H": 0.26, "Hf": 0.42, "O": 0.32, "Sc": 0.0}, "r²SCAN": {"H": 0.25, "Hf": 0.42, "O": 0.33, "Sc": 0.01}, "PBEsol": {"H": 0.23, "Hf": 0.44, "O": 0.33, "Sc": 0.01}}, "isotopes": {"¹H": {"I": "1/2", "γ/2π_MHz/T": 42.577, "natural_abundance_percent": 99.9885, "tests_on_radicals": {"with s-like spin": {"all_electron_a_in_HSE06_MHz": 1440, "VASP's_error_percent": {"HSE06": 0, "r²SCAN": 1, "PBEsol": 0}}}}, "⁴⁵Sc": {"I": "7/2", "γ/2π_MHz/T": 10.359, "Q_barn": -0.22, "natural_abundance_percent": 100.0, "tests_on_radicals": {"with pure d spin": {"all_electron_a_in_HSE06_MHz": -230, "VASP's_error_percent": {"HSE06": 3, "r²SCAN": -24, "PBEsol": 4}}, "with s-like spin": {"all_electron_a_in_HSE06_MHz": 1569, "VASP's_error_percent": {"HSE06": -4, "r²SCAN": 1, "PBEsol": -4}}, "VASP's_error_in_b_in_HSE06_percent": 13}}, "¹⁷O": {"I": "5/2", "γ/2π_MHz/T": -5.774, "Q_barn": -0.0256, "natural_abundance_percent": 0.038, "tests_on_radicals": {"with s-like spin": {"all_electron_a_in_HSE06_MHz": -275, "VASP's_error_percent": {"HSE06": 3, "r²SCAN": 15, "PBEsol": 6}}, "with pure p spin": {"all_electron_a_in_HSE06_MHz": -58.8, "VASP's_error_percent": {"HSE06": 5, "r²SCAN": 69, "PBEsol": 19}}, "VASP's_error_in_b_in_HSE06_percent": 2}}, "¹⁷⁷Hf": {"I": "7/2", "γ/2π_MHz/T": 1.728, "Q_barn": 3.37, "natural_abundance_percent": 18.6, "tests_on_radicals": {"with pure d spin": "none", "with s-like spin": {"all_electron_a_in_HSE06_MHz": 511, "VASP's_error_percent": {"HSE06": 10, "r²SCAN": 10, "PBEsol": 12}}, "VASP's_error_in_b_in_HSE06_percent": -7}}}, "about_the_shells": "No symmetry was imposed on the runs. The approximate point group has those of the crystal's operations that keep the nearby atoms within 0.07 Å (0.2 Å in a flexible network, if its bonds match), and the main spins and their couplings within 15%, in HSE06 or on a mesh if one was run. Spins and tensors are averaged over it, since the supercell and its k-point often have less symmetry than the defect. Where they split like nuclei by more than that, the group found is too low. A shell is the nuclei of one element that lie about as far from the defect's middle and whose principal values match within about 5% of the largest, by symmetry or by chance. Its values are their mean, and its place, neighbours and axis are those of one of them. Only the defect's own atoms, those with the most spin and the most strongly coupled are given, and none that lies nearly as close to the defect's image in the next cell. The values are for one frozen structure, whose spin can be gathered on fewer atoms than ESR finds. A real centre that hops or tunnels between like distortions shows their average, and one on another of the host's sites may differ.", "approximate_point_group": "C1", "shells": [{"nucleus": "¹H", "count": 1, "role": "the defect's own and the one with the most spin in HSE06", "place_Å": "-0.23 1.17 -0.07", "neighbours": "1 O at 1.03 Å, 2 Hf at 2.32 to 2.57 Å and 1 Sc at 2.39 Å", "spin_on_each_atom": {"HSE06": 0.258, "DD-PBE0": 0.256, "r²SCAN": 0.249, "PBEsol": 0.23}, "spin_in_its_sphere_in_HSE06": {"s": 0.006, "p": 0.017}, "isotropic_a_MHz": {"HSE06": 17.2, "DD-PBE0": 19.7, "r²SCAN": 31.3, "PBEsol": 32.6}, "axial_b_MHz": {"HSE06": 21.3, "DD-PBE0": 21.0, "r²SCAN": 21.7, "PBEsol": 17.5}, "principal_values_in_HSE06_MHz": [59.9, -6.83, -1.34], "axis_of_b_in_HSE06": "0.13 0.61 0.78"}, {"nucleus": "⁴⁵Sc", "count": 1, "role": "the defect's own", "place_Å": "0.23 -1.17 0.07", "from_the_nearest_atom_with_the_most_spin_Å": 2.39, "neighbours": "7 O at 2.11 to 2.31 Å and 1 H at 2.39 Å", "spin_on_each_atom": {"HSE06": 0.003, "DD-PBE0": 0.004, "r²SCAN": 0.005, "PBEsol": 0.006}, "spin_in_its_sphere_in_HSE06": {"d": 0.003}, "isotropic_a_MHz": {"HSE06": -3.76, "DD-PBE0": -3.77, "r²SCAN": -3.96, "PBEsol": -3.44}, "core's_part_of_a_in_HSE06_MHz": -0.74, "axial_b_MHz": {"HSE06": -0.49, "DD-PBE0": -0.51, "r²SCAN": -0.51, "PBEsol": -0.54}, "principal_values_in_HSE06_MHz": [-4.75, -3.49, -3.04], "axis_of_b_in_HSE06": "0.82 0.08 -0.57", "quadrupole_coupling_eQVzz/h_MHz": {"HSE06": -9.89, "DD-PBE0": -9.97, "r²SCAN": -10.3, "PBEsol": -10.1}, "η_in_HSE06": 0.58}, {"nucleus": "¹⁷O", "count": 1, "place_Å": "-0.67 0.58 -0.78", "from_the_nearest_atom_with_the_most_spin_Å": 1.03, "neighbours": "1 H at 1.03 Å, 1 Sc at 2.14 Å and 2 Hf at 2.18 to 2.30 Å", "spin_on_each_atom": {"HSE06": 0.094, "DD-PBE0": 0.093, "r²SCAN": 0.094, "PBEsol": 0.082}, "spin_in_its_sphere_in_HSE06": {"s": 0.01, "p": 0.071}, "isotropic_a_MHz": {"HSE06": -95.6, "DD-PBE0": -94.4, "r²SCAN": -98.8, "PBEsol": -83.1}, "core's_part_of_a_in_HSE06_MHz": 11.6, "axial_b_MHz": {"HSE06": -15.6, "DD-PBE0": -15.5, "r²SCAN": -15.4, "PBEsol": -13.3}, "principal_values_in_HSE06_MHz": [-127, -80.2, -79.8], "axis_of_b_in_HSE06": "0.30 0.59 0.75", "quadrupole_coupling_eQVzz/h_MHz": {"HSE06": -5.7, "DD-PBE0": -5.7, "r²SCAN": -5.86, "PBEsol": -5.46}, "η_in_HSE06": 0.12}, {"nucleus": "¹⁷O", "count": 1, "place_Å": "-1.33 3.19 1.34", "from_the_nearest_atom_with_the_most_spin_Å": 2.7, "neighbours": "4 Hf at 2.11 to 2.27 Å", "spin_on_each_atom": {"HSE06": 0.074, "DD-PBE0": 0.074, "r²SCAN": 0.072, "PBEsol": 0.07}, "spin_in_its_sphere_in_HSE06": {"s": 0.003, "p": 0.033}, "isotropic_a_MHz": {"HSE06": -22.8, "DD-PBE0": -22.1, "r²SCAN": -27.3, "PBEsol": -15.7}, "core's_part_of_a_in_HSE06_MHz": 5.84, "axial_b_MHz": {"HSE06": -8.09, "DD-PBE0": -8.1, "r²SCAN": -8.26, "PBEsol": -7.52}, "principal_values_in_HSE06_MHz": [-39.0, -14.8, -14.5], "axis_of_b_in_HSE06": "-0.37 0.78 0.50", "quadrupole_coupling_eQVzz/h_MHz": {"HSE06": -1.14, "DD-PBE0": -1.14, "r²SCAN": -1.15, "PBEsol": -1.1}, "η_in_HSE06": 0.93}, {"nucleus": "¹⁷⁷Hf", "count": 1, "place_Å": "-2.82 4.03 2.57", "from_the_nearest_atom_with_the_most_spin_Å": 4.68, "neighbours": "7 O at 2.05 to 2.22 Å", "spin_on_each_atom": {"HSE06": 0.015, "DD-PBE0": 0.015, "r²SCAN": 0.016, "PBEsol": 0.018}, "spin_in_its_sphere_in_HSE06": {"s": 0.001, "p": 0.001, "d": 0.014}, "isotropic_a_MHz": {"HSE06": 32.1, "DD-PBE0": 32.6, "r²SCAN": 30.1, "PBEsol": 34.5}, "axial_b_MHz": {"HSE06": 0.88, "DD-PBE0": 0.9, "r²SCAN": 0.79, "PBEsol": 0.94}, "principal_values_in_HSE06_MHz": [33.9, 32.0, 30.5]}, {"nucleus": "¹⁷⁷Hf", "count": 1, "place_Å": "-0.20 1.68 2.48", "from_the_nearest_atom_with_the_most_spin_Å": 2.6, "neighbours": "7 O at 2.04 to 2.26 Å", "spin_on_each_atom": {"HSE06": 0.19, "DD-PBE0": 0.187, "r²SCAN": 0.185, "PBEsol": 0.169}, "spin_in_its_sphere_in_HSE06": {"s": 0.002, "p": 0.005, "d": 0.172}, "isotropic_a_MHz": {"HSE06": 14.2, "DD-PBE0": 14.7, "r²SCAN": 10.4}, "axial_b_MHz": {"HSE06": 9.32, "DD-PBE0": 9.43, "r²SCAN": 8.35, "PBEsol": 8.97}, "principal_values_in_HSE06_MHz": [32.8, 5.9, 3.82], "axis_of_b_in_HSE06": "0.03 0.20 0.98"}, {"nucleus": "¹⁷⁷Hf", "count": 1, "place_Å": "2.45 4.01 2.57", "from_the_nearest_atom_with_the_most_spin_Å": 4.71, "neighbours": "7 O at 2.03 to 2.27 Å", "spin_on_each_atom": {"HSE06": 0.006, "DD-PBE0": 0.006, "r²SCAN": 0.007, "PBEsol": 0.007}, "spin_in_its_sphere_in_HSE06": {"s": 0.001, "d": 0.006}, "isotropic_a_MHz": {"HSE06": 20.7, "DD-PBE0": 21.0, "r²SCAN": 19.9, "PBEsol": 21.8}, "axial_b_MHz": {"HSE06": 0.6, "DD-PBE0": 0.62, "r²SCAN": 0.56, "PBEsol": 0.66}, "principal_values_in_HSE06_MHz": [21.9, 20.3, 19.9], "axis_of_b_in_HSE06": "0.45 0.79 0.42"}, {"nucleus": "¹⁷⁷Hf", "count": 1, "place_Å": "-2.48 1.69 0.09", "from_the_nearest_atom_with_the_most_spin_Å": 2.32, "neighbours": "7 O at 2.05 to 2.30 Å and 1 H at 2.32 Å", "spin_on_each_atom": {"HSE06": 0.097, "DD-PBE0": 0.097, "r²SCAN": 0.093, "PBEsol": 0.098}, "spin_in_its_sphere_in_HSE06": {"s": 0.001, "p": 0.001, "d": 0.095}, "isotropic_a_MHz": {"HSE06": -9.97, "DD-PBE0": -8.94, "r²SCAN": -16.8}, "axial_b_MHz": {"HSE06": 2.99, "DD-PBE0": 3.11, "r²SCAN": 2.46, "PBEsol": 3.35}, "principal_values_in_HSE06_MHz": [-13.7, -12.2, -3.99], "axis_of_b_in_HSE06": "0.98 -0.08 0.20"}], "agreement_between_methods": {"about": "Each is against HSE06. The overlap is 1 − Σ|s − s′|/Σ(|s| + |s′|) over all atoms, and is 1 where their spins are the same. The counts and the mean are over the shells above that have a principal value of 5 MHz or more in HSE06, and the mean is of the changes' sizes, in the principal value whose axis lies nearest to that of HSE06's largest. DD-PBE0 has nearly HSE06's share of exact exchange in this host, so their agreement is little test.", "DD-PBE0": {"overlap_of_the_atoms'_spins": 0.99, "shells_with_the_same_sign_of_a": "7 of 7", "same_strongest_shell": true, "mean_change_in_the_largest_principal_value_percent": 2}, "r²SCAN": {"overlap_of_the_atoms'_spins": 0.98, "shells_with_the_same_sign_of_a": "7 of 7", "same_strongest_shell": true, "mean_change_in_the_largest_principal_value_percent": 16}, "PBEsol": {"overlap_of_the_atoms'_spins": 0.93, "shells_with_the_same_sign_of_a": "7 of 7", "same_strongest_shell": true, "mean_change_in_the_largest_principal_value_percent": 14}}, "host_crystal": {"space_group": "Pca2_1", "primitive_cell_Å": ["0.0000 5.0301 0.0000", "0.0000 0.0000 5.0588", "5.2461 0.0000 0.0000"], "supercell_matrix": [[-2, 1, -1], [1, -2, -1], [-1, -2, 1]], "nearest_image_Å": 12.4}, "run_times": ["a rough start in PBEsol or PBEsol+U, an HSE06 relaxation, and the couplings in HSE06 and then in the three other methods, in VASP (145 atoms): 5,378 s on 16 vCPUs (AMD EPYC)."]}